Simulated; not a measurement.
{"formula": "LiBNH5", "space_group": "Pbca", "property": "Seebeck coefficient against doping and temperature", "of": {"carriers": "holes"}, "method": {"name": "Boltzmann equation at a constant relaxation time, on HSE06's bands with spin–orbit coupling, as our own script fitted them to its levels and r²SCAN's", "program": "The DFT code and BoltzTraP2 26.3.1", "known_error": "In our only tests with gaps over 1 eV in r²SCAN, on three oxides and TiCoSb, whose gaps reach 2.2 eV, it fell short of all 14 measured coefficients, typically by a third. Our checks add no k-points between the lines that a note describes, so a value can occasionally be off by several times what they show, above all where many bands cross near an edge, as in a supercell."}, "notes": ["Each mass is that of one parabolic band with as many holes and the same conductivity or Seebeck coefficient.", "The values without an axis are for grains of all orientations side by side.", "While one sign of carrier conducts, the coefficient depends on how the relaxation time changes with energy, and not on its length. The second set of values has scattering in proportion to the density of states, which in doped crystals missed measurements by more, nearly always falling short, and sometimes had the wrong sign.", "Doping only moves the Fermi level in the static crystal's bands, which is crude at 10²¹ per cm³. Phonon drag and polarons are left out, and whether the crystal can be so doped or so heated isn't calculated.", "The remaining notes are on the crystal's structure and ground state.", "The gap in r²SCAN+rVV10 is typically 20 to 30% too narrow, by our tests."], "caution": "Some of these results are doubtful; see the notes after them.", "values": {"net_doping_per_cm3": [1e+18, 1e+19, 1e+20, 1e+21], "seebeck_coefficient_microvolt_per_K": {"300 K": [713, 514, 316, 122], "600 K": [772, 574, 375, 179], "900 K": [810, 612, 413, 217]}, "seebeck_coefficient_with_scattering_by_density_of_states_microvolt_per_K": {"300 K": [699, 500, 302, 107], "600 K": [750, 552, 353, 153], "900 K": [782, 583, 385, 186]}, "seebeck_coefficient_by_axis_microvolt_per_K": {"a": {"300 K": [712, 514, 316, 124], "600 K": [778, 580, 382, 186], "900 K": [819, 621, 423, 227]}, "b": {"300 K": [713, 514, 315, 115], "600 K": [753, 555, 356, 153], "900 K": [777, 578, 379, 178]}, "c": {"300 K": [null, null, null, null], "600 K": [null, null, null, null], "900 K": [null, null, null, null]}}, "conductivity_over_relaxation_time_1e18_per_ohm_m_s": {"300 K": [0.012, 0.12, 1.2, 12], "600 K": [0.011, 0.11, 1.1, 10], "900 K": [0.0093, 0.093, 0.93, 8.8]}, "conductivity_over_relaxation_time_by_axis_1e18_per_ohm_m_s": {"a": {"300 K": [0.024, 0.24, 2.4, 23], "600 K": [0.022, 0.22, 2.2, 21], "900 K": [0.02, 0.2, 2.0, 19]}, "b": {"300 K": [0.0097, 0.097, 0.97, 9.5], "600 K": [0.0082, 0.082, 0.81, 7.5], "900 K": [0.0063, 0.063, 0.63, 5.6]}, "c": {"300 K": [null, null, null, null], "600 K": [null, null, null, null], "900 K": [null, null, null, null]}}, "fermi_level_below_the_valence_band_top_eV": {"300 K": [-0.16, -0.1, -0.04, 0.05], "600 K": [-0.36, -0.24, -0.12, 0.02], "900 K": [-0.58, -0.4, -0.22, -0.03]}, "conductivity_mass_in_electron_masses": {"300 K": [2.4, 2.4, 2.4, 2.4], "600 K": [2.6, 2.6, 2.6, 2.8], "900 K": [3.0, 3.0, 3.0, 3.2]}, "seebeck_mass_in_electron_masses": {"300 K": [5.5, 5.5, 5.4, 4.6], "600 K": [4.3, 4.3, 4.3, 4.0], "900 K": [3.9, 3.9, 3.9, 3.7]}, "highest_power_factor_over_relaxation_time_1e10_W_per_m_K2_s": {"300 K": 19, "600 K": 32, "900 K": 41}, "doping_at_that_power_factor_per_cm3": {"300 K": 6e+20, "600 K": 1e+21, "900 K": 1e+21}, "seebeck_coefficient_at_that_power_factor_microvolt_per_K": {"300 K": 169, "600 K": 179, "900 K": 217}, "gap_of_these_bands_eV": 5.67}, "structure": {"cell": {"a": 5.075, "b": 6.856, "c": 13.385}, "sites": [["Li", "8c", 0.0732, 0.0516, 0.1745], ["B", "8c", 0.0441, 0.5986, 0.8503], ["N", "8c", 0.2056, 0.0667, 0.913], ["H", "8c", 0.0412, 0.561, 0.1778], ["H", "8c", 0.0977, 0.6927, 0.7749], ["H", "8c", 0.1295, 0.1962, 0.936], ["H", "8c", 0.141, 0.1832, 0.6072], ["H", "8c", 0.2576, 0.0079, 0.4771]], "relaxed_in": "r²SCAN+rVV10", "starting_structure": "a calculated one from the Materials Project"}, "ground_state": {"method": "r²SCAN+rVV10", "program": "dft", "energy_above_hull_meV_per_atom": 35, "magnetic_order": "none"}, "notes_on_the_results": {"notes": ["The bands are r²SCAN's, corrected by a fit to HSE06's own levels at 35 k-points. Near the edges the fit misses a point that is left out of it by about 2 meV, on average.", "The bands have a gap of 5.67 eV, against a gap of 4.75 eV in r²SCAN with spin–orbit coupling.", "The sums count the calculated bands' states within 1.2 eV of the band edges, with BoltzTraP2's limit on the Fermi function's argument (fd._FD_XMAX) set to 60. For the second set, our script finds the mean squared velocity at each energy in bins of 0.005 meV, on up to eight randomly shifted k-meshes.", "BoltzTraP2 interpolated the bands from 594 k-points that symmetry leaves distinct, and misses further points near the edges by about 2 meV. The crystal's lattice planes lie up to 13.4 Å apart, so each k-point near a band edge was put on a line of 16 across the zone, at right angles to those planes. As a check, the sums were repeated with lines of half as many, and with a Fourier series that is smoother from one line to the next, each time with other random shifts. That changes the given tables of Seebeck coefficients and conductivities by 2% or less, with a coefficient's size taken as at least 86 μV/K and at most 500. Any that it changes by over 5%, or doesn't give, is null, as is an axis's coefficient wherever its conductivity is. So is any mass or power factor that rests on one, or itself changes by over 10%, or whose best doping isn't settled.", "The highest power factor is sought among the dopings of 10¹⁷ to 10²¹ per cm³ that give the coefficient the carriers' own sign, and leave the Fermi level within 0.5 eV of the gap. At 600 and 900 K it is still rising at one of those limits."]}, "run_times": {"this_property": ["r²SCAN single point (64 atoms, 24 k-points): 17 s on 4 vCPUs (AMD EPYC).", "r²SCAN single point (64 atoms, 80 k-points): 8 s on 16 vCPUs (AMD EPYC).", "r²SCAN single point with band energies, 2 runs (64 atoms, 24 k-points): 9 s (bands at 30 k-points) and 18 s (bands at 69 k-points) on 16 vCPUs (AMD EPYC).", "r²SCAN+SOC single point with band energies, 4 runs (64 atoms, 24 k-points): from 10 s (bands at 5 k-points) to 51 s (bands at 117 k-points) on 16 vCPUs (AMD EPYC), summing to 1.9 min.", "Gaussian-process model of a hybrid's correction to the bands, 3 runs: 1 to 2 s each on 4 vCPUs (Intel Xeon), summing to 4 s.", "HSE06+SOC single point with band energies, 2 runs (64 atoms, 8 k-points, light settings): 3.1 min (bands at 12 k-points) and 6.4 min (bands at 18 k-points) on 16 vCPUs (Intel Xeon).", "r²SCAN+SOC single point with band energies, 4 runs (64 atoms, 24 k-points): from 2.4 min to 4.5 min (both of those: bands at 108 k-points) on 16 vCPUs (Intel Xeon), summing to 14 min.", "BoltzTraP2, band interpolation and Boltzmann transport, 3 runs (64 atoms, 10 bands): from 21 s (319 irreducible k-points) to 27 s (594 irreducible k-points) on 4 vCPUs (AMD EPYC), summing to 70 s.", "Together these used 6.9 vCPU-hours."]}}